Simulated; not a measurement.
{"formula": "Ga2Al3O8", "space_group": "C2/m", "property": "Bader charges", "method": {"name": "r²SCAN, with Bader's analysis of the density", "program": "our DFT code", "known_error": "In our tests on over 100 crystals, our DFT code's and VASP's mean charges of an element differed by 0.01 e in the median, and by about 0.3 e at most, in perchlorates, where our DFT code's match a calculation with all the electrons."}, "notes": ["Sites are numbered by element in the order of the structure's list, and are given only where an element's atoms differ by 0.05 e or more.", "A Bader charge is not an oxidation state: in a salt it's usually smaller, and in an alloy it also counts how the atoms share the space.", "Our own script averages the atoms' charges, and gives any maximum of the density on a bond between two like atoms of a non-metal or metalloid to those atoms.", "Electrons between the atoms, as in an electride, count as an atom's unless the density has a maximum there.", "The remaining notes are on the crystal's structure and ground state.", "Without a U, r²SCAN can turn an insulating oxide or halide with moments into a metal.", "r²SCAN can give a metal moments that are too large, or that the real one lacks, and can choose the wrong order."], "structure": {"cell": {"a": 9.738, "b": 5.708, "c": 4.899, "beta": 111.75}, "sites": [["Ga", "4i", 0.3152, 0, 0.8567], ["Al", "2a", 0, 0, 0], ["Al", "4h", 0, 0.2595, 0.5], ["O", "4i", 0.1103, 0, 0.7439], ["O", "4i", 0.3874, 0, 0.2647], ["O", "8j", 0.1095, 0.2364, 0.2554]], "relaxed_in": "r²SCAN", "starting_structure": "a calculated one from the Alexandria database"}, "values": {"mean_charges_e": {"Ga": 1.97, "Al": 2.59, "O": -1.46}, "charges_of_unlike_sites_e": {"O1": -1.58, "O2": -1.47, "O3": -1.41}, "mean_basin_volumes_Å3": {"Ga": 8.4, "Al": 3.1, "O": 12.5}}, "ground_state": {"method": "r²SCAN", "program": "our DFT code", "energy_above_hull_meV_per_atom": 94, "magnetic_order": "ferromagnetic"}, "run_times": {"this_property": ["Our DFT code, r²SCAN single point with Bader charges (13 atoms, 750 k-points, spin-polarised): 41 s on 16 vCPUs (AMD EPYC)."]}}